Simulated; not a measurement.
{"formula": "CrPd5As", "space_group": "P4/mmm", "property": "magnetocrystalline anisotropy and orbital moments", "method": {"name": "r²SCAN with spin–orbit coupling, in the projected form, by second variation, summed by tetrahedra", "program": "dft", "known_error": "On 20 ferromagnetic metals in our tests, given their measured structures and orders, it had the measured easy direction for 16 and the anisotropy constant within a factor of two for 10, but another order can reverse its sign. r²SCAN has no unique form for spins that can tilt. On 60 random magnets with small cells, in the DFT code but with smearing, older PAW data and coarser k-meshes, the spin–orbit part in its multicollinear form, which we trust less, differed from the projected form's by a median of 21%, and had the other sign for 6. In the projected form, second variation came within 10% of self-consistent runs for 56 of the 58 of those that had both."}, "notes": ["In the calculated order, spins are opposed in all of the Cr–Cr pairs at 3.95 Å and in none at 5.59 Å. The real crystal's pattern can be another.", "The anisotropy is for 0 K, and includes the dipolar energy. We haven't tested the orbital moments against measurements.", "The remaining notes are on the crystal's structure and ground state.", "r²SCAN can give a metal moments that are too large, or that the real one lacks, and can choose the wrong order."], "values": {"anisotropy_constant_MJ_per_m3": 0.24, "anisotropy_energy_meV_per_magnetic_atom": 0.16, "easy_axis": "c", "direction_is_clear_of_the_k_point_error": true, "orbital_moments_μB": {"spins along c": {"Cr": 0.022}, "spins along a": {"Cr": 0.025}}}, "structure": {"cell": {"a": 3.954, "c": 6.969}, "sites": [["Cr", "1a", 0, 0, 0], ["Pd", "1c", 0.5, 0.5, 0], ["Pd", "4i", 0, 0.5, 0.282], ["As", "1d", 0.5, 0.5, 0.5]], "relaxed_in": "r²SCAN", "starting_structure": "a calculated one from the Open Quantum Materials Database"}, "ground_state": {"method": "r²SCAN", "program": "dft", "energy_above_hull_meV_per_atom": 0, "magnetic_order": "antiferromagnetic"}, "notes_on_the_results": {"notes": ["Spin–orbit coupling is added to the collinear state by second variation. In r²SCAN the spin moments within atomic spheres are Cr ±3.54 μB.", "The easy axis is c. Spins at right angles to it, along a, cost 0.160 meV per magnetic atom more, so K = 0.235 MJ/m³, to within about 0.024 from the k-points and how they are summed.", "In meV per magnetic atom, the energy along a less that along c is made of +0.114 from spin–orbit coupling in second variation with smearing, +0.024 from removing the smearing and +0.022 from the dipolar fields between the atoms (without a sample's shape). Half the change in each element's spin–orbit energy is Cr +0.067, Pd +0.088, As −0.073. That splits what two elements cause together equally between them, and would add up to the first part if second order were exact.", "Orbital moments are means over a site's atoms, projected on orthogonalised (Löwdin) atomic orbitals, in second variation, and positive where parallel to the atom's spin.", "The dipolar part is summed over the spin density of the run without spin–orbit coupling. It leaves out each atom's field on itself, taking an atom to be all the points that lie nearest to it.", "In its projected form, r²SCAN sees the spin density only along the direction that is being tested, so a tilt of the spins away from that direction has no exchange field.", "The finest k-mesh has 1,944 points. The directions' energies are summed on it by tetrahedra, which have no smearing but converge more slowly with the k-mesh. The density, the spin and orbital moments and the elements' shares have a Gaussian smearing of 0.1 eV. The PAW data and the cutoff, of 528 eV, are the defaults of the DFT code."]}, "run_times": {"this_property": ["r²SCAN single point (14 atoms, 243 k-points, spin-polarised): 41 s on 4 vCPUs (Intel Xeon).", "NumPy and SciPy, dipolar sum over the spin density: 10 s on 4 vCPUs (Intel Xeon).", "r²SCAN single point with force-theorem magnetic anisotropy, continued from the converged state (14 atoms, 243 k-points, 1,944-point k-mesh for the non-self-consistent bands, spin-polarised): 6.2 min on 4 vCPUs (Intel Xeon).", "Together these used 28 vCPU-minutes."]}}